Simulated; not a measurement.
{"formula": "HgPdCl6", "space_group": "P-31c", "property": "refractive index and optical absorption", "method": {"name": "r²SCAN+rVV10 by independent particles, moved to HSE06's gap, without excitons, local fields, phonons or spin–orbit coupling", "program": "dft", "known_error": "In our tests on 54 crystals with direct gaps over 1.2 eV, it missed the refractive index measured below the gap by 3% on average, while Abbe numbers were about a quarter too high, and absorption near the edge was often only half the measured."}, "notes": ["Local fields would lower the index and the absorption most for light polarised perpendicular to its layers. In our tests on four layered semiconductors, that index less the one within the layers was 0.2 to 0.6 too high, so a large birefringence may be half the real one, and a small one many times too small or of the wrong sign. If p, d or f levels of Hg form a band edge, spin–orbit coupling mixes them, which can brighten a weak or forbidden transition, though not one that parity forbids.", "The onsets share the error of HSE06's gap. We have no test on such crystals, and in our tests on nine compounds of Pd, Pt or Ir without moments, none an oxide, fluoride or chloride, HSE06 missed the measured gap by 0.3 eV on average, either way.", "Coordinates of k are in the reciprocal axes of the conventional cell.", "The remaining notes are on the crystal's structure and ground state.", "In our tests on compounds of Rh, Ir, Pd, Pt or Au with oxygen or a halogen, the gap in r²SCAN+rVV10 was typically 30 to 50% narrower than HSE06's, which may itself be too wide."], "caution": "The crystal's structure or ground state is in some doubt; see the notes after the results.", "structure": {"cell": {"a": 6.429, "c": 11.168}, "sites": [["Hg", "2a", 0, 0, 0.25], ["Pd", "2c", "1/3", "2/3", 0.25], ["Cl", "12i", 0.0392, 0.3744, 0.1275]], "relaxed_in": "r²SCAN+rVV10", "starting_structure": "a guess, made by putting other elements into another crystal's structure, and relaxing or resizing it with learned potentials"}, "values": {"refractive_index_at_long_wavelengths": 2.28, "electronic_permittivity": 5.2, "refractive_index_at_589_nm": 2.55, "refractive_index_at_589_nm_by_polarisation": {"across c": 2.54, "along c": 2.56}, "birefringence_at_long_wavelengths": 0.003, "birefringence_at_589_nm": 0.026, "abbe_number": null, "onset_of_direct_absorption_at_1_per_μm_eV": 2.38, "onset_above_band_gap_eV": 0.1, "onset_of_direct_absorption_at_10_per_μm_eV": 2.94, "direct_absorption_at_589_nm_per_μm": 0, "efficiency_of_an_ideal_solar_cell_0.5_μm_thick_by_direct_absorption_percent": 14.2}, "ground_state": {"method": "r²SCAN+rVV10", "program": "dft", "energy_above_hull_meV_per_atom": 6, "magnetic_order": "none"}, "notes_on_the_results": {"notes": ["Every transition is moved up by 0.93 eV, which makes the least direct gap 2.29 eV, as in HSE06. That is also its band gap, to within 0.02 eV.", "The transition across r²SCAN+rVV10's least direct gap, at a point near k = (0.54, −0.27, 0.42), is forbidden or nearly so: its Kane energy 2|p|²/m is under 0.01 eV. The first transition at that point whose mean Kane energy is 1 eV or more lies 2.47 eV higher.", "The polarisations' onsets lie close together: their spread, from where one reaches 1 per μm to where all do, is 0.02 eV.", "Up to 9 eV, the mean ε₂, smoothed by 0.1 eV, has 5 peaks, of which the lowest in energy and the most prominent are 8.3 at 3.2 eV, 5.3 at 4.0 eV, 8.7 at 5.2 eV and 3.8 at 6.2 eV.", "The mean index rises by 0.3101 from 656 to 486 nm, for an Abbe number of 5.0, which doesn't count, since the crystal absorbs at or near those wavelengths.", "Sunlight (AM1.5G) offers 9.3 mA/cm² above the band gap of 2.28 eV, of which a film 500 nm thick on a mirror, with no reflection at its front, absorbs 7.8. With only the radiative loss of a perfect absorber with that gap, a film's efficiency would be 14.2%.", "The remaining notes are on the crystal's structure and ground state.", "The crystal's relaxation began in space group C2/c with 16 atoms in the primitive cell, and ended within 0.03 Å of the higher symmetry of space group P-31c.", "The crystal lies 6 meV per atom above another structure of this formula, one from our own calculations in space group P4_2/m."]}, "run_times": {"this_property": ["HSE06 single point with band energies (16 atoms, 48 k-points, bands at 9 k-points): 33 s on 32 vCPUs (Intel Xeon).", "r²SCAN+rVV10 single point with independent-particle optics (16 atoms, 48 k-points, 163 bands, k·p interpolation between the k-points): 66 s on 4 vCPUs (Intel Xeon).", "r²SCAN+rVV10 single point with independent-particle optics (16 atoms, 48 k-points, 1 k-point for the optics, 35 empty bands): 65 s on 4 vCPUs (Intel Xeon).", "Together these used 26 vCPU-minutes."]}}